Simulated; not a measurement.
{"formula": "In3PO4", "space_group": "P6_3", "property": "point defect", "of": {"defect": "interstitial In"}, "method": {"name": "HSE06 supercell at one k-point, with the atoms held where r²SCAN left them after a search in PBEsol, and corrected for its size", "program": "VASP 6.6.1, with our DFT code for the band gap and the permittivities, our DFT code for the step to the valence-band top, and pydefect 0.10.1 for the correction", "known_error": "This sort of defect wasn't checked systematically, but donors' levels deeper than 0.1 eV were 0.3 eV from measured ones on average, and anion vacancies' 0.5 eV. Any check of this hybrid's levels against measurement, here or in the notes, used r²SCAN's step from the supercell's highest filled level to the valence-band top. None was repeated with the hybrid's own step, which is used here. That step is calculated in our DFT code, and is taken to be the same in VASP."}, "notes": ["Charges from +1 to −1 were calculated, in a supercell of 48 atoms whose images lie 9.6 Å apart. There, at one mean-value k-point, away from Γ, VASP relaxed seven defect structures with PBEsol, and then, with r²SCAN, the best at each charge that the defect held. A relaxation stops, often at its first step in the second functional, once it is predicted to gain under 4 meV more in the first or 8 meV in the second, and that gain is counted. One that runs out of steps may have up to 50 meV left. The size correction (after Kumagai and Oba) uses a static permittivity of 19.4 to 19.8 by axis.", "Only its likeliest places were calculated, so a lower one may have been missed. Only the nearest neighbours are listed, so longer bonds may be left out.", "The remaining notes are on the crystal's structure and ground state.", "The gap of an oxide of Zn, Cd, In or tetravalent Sn in r²SCAN is often half the real one."], "caution": "Some of these results are doubtful; see the notes after them.", "structure": {"cell": {"a": 8.324, "c": 4.835}, "sites": [["In", "6c", 0.0871, 0.351, 0], ["P", "2b", "1/3", "2/3", 0.5107], ["O", "2b", "1/3", "2/3", 0.1896], ["O", "6c", 0.1319, 0.5513, 0.6177]], "relaxed_in": "r²SCAN", "starting_structure": "a calculated one, made by putting other elements into a structure from the Materials Project or the Crystallography Open Database and relaxing it with the learned potential PET-OMat"}, "values": {"host_band_gap_eV": 1.18, "stable_charges": null, "transition_levels": [{"charges": "+1/-1", "above_valence_band_eV": 0.93, "below_conduction_band_eV": 0.25}]}, "ground_state": {"method": "r²SCAN", "program": "our DFT code", "energy_above_hull_meV_per_atom": 51, "magnetic_order": "none"}, "notes_on_the_results": {"notes": ["VASP then ran HSE06 on three of the defect's structures and on the perfect cell, with the atoms held. Those are the states that were stable in r²SCAN or might become so, and the hybrid hasn't tested any other charge. The valence-band top is the perfect cell's highest level, moved by HSE06's own step from its k-point to the true top, and the gap of 1.2 eV is HSE06's by our DFT code. The step from the perfect cell's highest filled level to the valence-band top is 0.30 eV, by two HSE06 runs in our DFT code on r²SCAN's structures: the perfect supercell at its one k-point, and the crystal's own cell on a k-mesh. Having only one k-point shifts that level, usually downwards through the exact exchange, and counting the step from it cancels that error.", "The study in r²SCAN has these doubts. The charge 0 misses being stable by 0.16 eV. But its electron is taken to move with the conduction-band bottom from r²SCAN to HSE06, which adds 0.12 eV, while those at −1 aren't, in much the same structure. So it may be stable, and its energy and levels aren't settled. A separate search, for the crystal's doping limits, found this defect lower, with a formation energy at the valence-band top of −0.42 eV at a charge of +3 and −0.08 eV at +2. So which charges are stable isn't settled, nor is any level or energy that this undercuts. Whether a charge more negative than 0 is stable isn't known, since that turns on an energy that this method can't give. The hybrid ran only on its structures, so a level beside a charge of +3 and +2 isn't settled here either.", "As the Fermi level rises through the gap, the defect's charge seems to go from +1 to −1. (+1/−1) lies 0.93 eV above the valence-band top and 0.25 eV below the conduction-band bottom. It takes more than one electron at once, but there the charge 0 lies 0.04 eV higher, so near that a negative U isn't shown.", "Counting from the valence-band top, the study from r²SCAN's energies, in the same gap, has (+1/−1) at 0.91 eV. Not all of that study's levels are settled. That study's figures are by VASP.", "At a charge of +1, it has 6 In at 3.07 to 3.16 Å. At a charge of −1, it has 6 In at 2.94 to 3.22 Å.", "At a charge of −1 at least one starting structure didn't settle, or rearranged the whole cell, and is left out."]}, "run_times": {"this_property": ["Our DFT code, r²SCAN single point (16 atoms, 45 k-points): 10 s on 4 vCPUs (Intel Xeon).", "Our DFT code, HSE06 single point with band energies (16 atoms, 96 k-points, bands at 4 k-points): 3.0 min on 16 vCPUs (AMD EPYC).", "Our DFT code, r²SCAN single point with band energies (16 atoms, 96 k-points, bands at 4 k-points): 21 s on 4 vCPUs (AMD EPYC).", "Our DFT code, r²SCAN DFPT Γ-point phonons, permittivity and Born charges with their ground state (16 atoms, 96 k-points, further k-points of its own for the field's response): 85 s on 16 vCPUs (AMD EPYC).", "pydefect, finite-size charge corrections, 9 runs: 2 to 4 s each on 4 vCPUs, summing to 23 s.", "Our DFT code, HSE06 single point of the perfect supercell for the step to the valence-band top (48 atoms, 1 k-point): 39 s on 16 vCPUs (Intel Xeon).", "Our DFT code, HSE06 single point with band edges for the step to the valence-band top (16 atoms, 80 k-points): 73 s on 16 vCPUs (Intel Xeon).", "Its runs, timed or not, include those on the perfect crystal, and the semilocal search for the defect's structures."]}}